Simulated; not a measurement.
{"formula": "Bi3SBr7", "space_group": "P3m1", "property": "spin–orbit splittings at the band edges", "method": {"name": "r²SCAN with spin–orbit coupling", "program": "dft", "known_error": "In our tests on 11 semiconductors with no atom heavier than tellurium, r²SCAN's split-off energies were typically 5% under the measured ones (in Carrier and Wei, arXiv:cond-mat/0403409), while its gaps are usually too narrow, and its spin splittings have had only one test against measurement (Sakano et al., arXiv:1205.3005)."}, "notes": ["The bands, and so the gap, were made self-consistent with spin–orbit coupling, with no atom moved.", "Coordinates of k are in the reciprocal axes of the conventional cell.", "The remaining notes are on the crystal's structure and ground state.", "Without spin–orbit coupling, the gap in r²SCAN+rVV10 of a compound of Pb, Bi or Po can be far wider than the real one, as it is in PbTe and Bi₂Te₃.", "With spin–orbit coupling a gap in r²SCAN+rVV10 is usually too narrow, so it needn't be nearer the real one than the gap without."], "structure": {"cell": {"a": 8.17, "c": 6.344}, "sites": [["Bi", "3d", 0.1607, 0.8393, 0], ["S", "1a", 0, 0, 0.2295], ["Br", "1b", "1/3", "2/3", 0.7147], ["Br", "3d", 0.5029, 0.4971, 0.2502], ["Br", "3d", 0.8343, 0.1657, 0.7298]], "relaxed_in": "r²SCAN+rVV10", "starting_structure": "a calculated one, made by putting other elements into a structure from the Materials Project or the Crystallography Open Database and relaxing it with the learned potential PET-OMat"}, "values": {"r²SCAN_gap_without_the_coupling_eV": 2.59, "r²SCAN_gap_with_the_coupling_eV": 1.8, "valence_top_at": "near k = (0, 0.4, 0.27)", "conduction_bottom_at": "near k = (0.02, 0.02, 0.5)", "valence_spin_splitting_meV": 35, "conduction_spin_splitting_meV": 32, "conduction_spin_splitting_coefficient_α_eV_Å": 0.51}, "ground_state": {"method": "r²SCAN+rVV10", "program": "dft", "energy_above_hull_meV_per_atom": 15, "magnetic_order": "none"}, "notes_on_the_results": {"notes": ["Without the coupling, neither edge is a threefold level that lies clear of the other bands, so no split-off energy is given.", "Spins at the valence edge: the band's two branches lie 35 meV apart. The edge is a valley away from the k-points at which time reversal makes them meet, so it has no linear coefficient. Of such points the band comes nearest to the edge at M, 67 meV lower, near which its branches part by 2αk, with α of 0.17 eV Å roughly along [1 1 3] and next to nothing across it.", "Spins at the conduction edge: the band's two branches lie 32 meV apart. The edge lies 0.032 Å⁻¹ from A, where time reversal makes them meet, and 6.1 meV lower than the band there. Near A they part by 2αk, with a linear coefficient α of 0.51 eV Å across [0 0 1] and next to nothing along it. The spins circle round the point at right angles to k, in Rashba's pattern. Their component along any one axis makes up at most 50% of their squared length, with each direction of k weighted by its splitting squared. Rashba's pattern makes up 100% of the spins' squared length, with the same weights."]}, "run_times": {"this_property": ["r²SCAN single point, 2 runs (11 atoms): 10 s (36 k-points) and 26 s (150 k-points) on 4 vCPUs.", "r²SCAN single point with band energies (11 atoms, 36 k-points, bands at 58 k-points): 8 s on 16 vCPUs (AMD EPYC).", "r²SCAN single point with band energies (11 atoms, 36 k-points, bands at 41 k-points): 25 s on 4 vCPUs (AMD EPYC).", "r²SCAN+SOC single point with band energies (11 atoms, 36 k-points, with a search for the band edges over many further k-points): 25 s on 16 vCPUs (AMD EPYC).", "Together these used 13 vCPU-minutes."]}}